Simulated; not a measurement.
{"formula": "TaP2", "space_group": "C2/m", "property": "relaxed structure and formation energy", "method": {"name": "r²SCAN", "program": "dft", "known_error": "On compounds other than oxides and halides in our tests, it missed measured formation enthalpies by 0.06 eV per atom and volumes by 1.6% on average. Its competing phases and elements may have used one too. Put on one zero, their energies agreed within 0.13 meV per atom in nine of ten, but about one magnetic run in fifty ended in another state."}, "notes": ["A learned potential took the relaxation's first steps, and DFT finished it. No distortion of lower symmetry was looked for, except any that an order of spins or orbitals brings, so the crystal may be unstable against one.", "The values with spin–orbit coupling rest on a further run, with no atom moved. All the others leave it out.", "The hull is built from a list of measured and predicted phases of these elements, in the same method. Most of those were relaxed by a learned potential and then loosely by DFT, which in a few left the potential's cell as it was.", "In our tests the cohesive energies of 22 transition metals missed by 0.4 eV per atom on average, and a compound carries its elements' errors in proportion.", "The states at the Fermi level are averaged over about 0.1 eV.", "A label such as P1 counts that element's sites, in the structure's order.", "The formation energy is relative to bcc Ta and black P (measured enthalpies usually start from red P or else from white P, which lies higher).", "Our list of phases has no other structure of this formula, so none was compared."], "values": {"formation_energy_eV_per_atom": -0.754, "energy_above_hull_meV_per_atom": 0, "cohesive_energy_eV_per_atom": 5.66, "band_gap_eV": 0.0, "states_at_fermi_level_per_eV_per_atom": 0.05, "unenhanced_sommerfeld_coefficient_mJ_per_K2_per_mol_of_atoms": 0.11, "density_g_per_cm3": 8.44, "volume_Å3_per_atom": 15.94, "magnetic_order": "none", "formation_energy_with_spin_orbit_eV_per_atom": -0.751, "band_gap_with_spin_orbit_eV": 0.0, "states_at_fermi_level_with_spin_orbit_per_eV_per_atom": 0.05, "dimensions_of_bonding": 3, "is_polar": false, "nearest_neighbours_Å": {"P–P": 2.19, "Ta–P": 2.57}, "neighbours": {"Ta": "8 P at 2.57 to 2.62 Å and 3 Ta (1 at 2.96 and 2 at 3.29 Å)", "P1": "1 P at 2.19 Å and 3 Ta at 2.57 Å", "P2": "5 Ta (2 at 2.60, 1 at 2.61 and 2 at 2.62 Å) and 1 P at 2.77 Å"}, "lowest_mixture_of_other_formulas": [{"formula": "Ta2P5", "space_group": "Pnma", "share_of_atoms": 0.778, "formation_energy_eV_per_atom": -0.601, "structure_is_by_analogy": true}, {"formula": "TaP", "space_group": "I4_1md", "share_of_atoms": 0.222, "formation_energy_eV_per_atom": -1.028, "structure_is_from": "the Materials Project"}], "energy_above_that_mixture_meV_per_atom": -58}, "measured": ["Measured: density 8.41 g/cm³ (NbAs2 type).", "Measured: density 8.521 g/cm³ (X-ray)."], "structure": {"cell": {"a": 8.86, "b": 3.292, "c": 7.521, "beta": 119.3}, "sites": [["Ta", "4i", 0.1601, 0, 0.2004], ["P", "4i", 0.133, 0, 0.5256], ["P", "4i", 0.4038, 0, 0.1001]], "relaxed_in": "r²SCAN", "before_relaxation": {"source": "a calculated one, made by putting other elements into a structure from the Materials Project or the Crystallography Open Database and relaxing it with the learned potential PET-OMat", "space_group": "C2/m", "cell": {"a": 8.868, "b": 3.303, "c": 7.542, "beta": 119.27}, "sites": [["Ta", "4i", 0.1603, 0, 0.1987], ["P", "4i", 0.1332, 0, 0.523], ["P", "4i", 0.4052, 0, 0.1024]]}}, "notes_on_the_results": {"notes": ["Through its 8 P, Ta shares faces with 3 Ta, edges with 6 Ta, and corners with 4 Ta.", "The relaxed crystal is itself among the listed phases, one built by analogy with a form of NbP₂.", "No lower state came from starting with parallel spins.", "It has no gap, as the valence and conduction bands overlap, by at least 0.40 eV.", "With spin–orbit coupling it has no gap, as the valence and conduction bands overlap by at least 0.38 eV. Without it there is none, as they overlap by at least 0.40 eV. The two overlaps come from different k-points, so a change in them needn't all be the coupling's."]}, "run_times": {"relaxation_and_ground_state": ["The learned potential PET-MAD, first guess at the structure, which DFT may not use (6 atoms): 12 s on 4 vCPUs (Intel Xeon).", "r²SCAN single point, 5 runs (6 atoms): from 8 s (108 k-points, spin-polarised) to 17 s (960 k-points) on 4 vCPUs (AMD EPYC), summing to 58 s.", "r²SCAN relaxation (6 atoms, 240 k-points, 5 steps): 10 s on 4 vCPUs (AMD EPYC).", "r²SCAN relaxation (6 atoms, 432 k-points, 5 steps): 10 s on 16 vCPUs (AMD EPYC).", "r²SCAN single point with band energies, 2 runs (6 atoms, 480 k-points): 8 s (bands at 619 k-points) and 16 s (bands at 2,254 k-points) on 16 vCPUs (AMD EPYC).", "r²SCAN single point with band energies, 2 runs (6 atoms, 480 k-points): 11 s (bands at 59 k-points) and 11 s (bands at 60 k-points) on 4 vCPUs (AMD EPYC).", "r²SCAN single point with density of states (6 atoms, 240 k-points, 1,920-point k-mesh for the density of states): 6 s on 16 vCPUs (AMD EPYC).", "r²SCAN+SOC single point with density of states (6 atoms, 240 k-points, 1,920-point k-mesh for the density of states): 43 s on 16 vCPUs (AMD EPYC).", "r²SCAN+SOC single point with band energies (6 atoms, 240 k-points, bands at 11 k-points): 10 s on 16 vCPUs (AMD EPYC).", "Together these used 32 vCPU-minutes."]}}